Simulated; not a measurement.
{"formula": "Mn4AuC2As", "space_group": "P-6m2", "property": "magnetic ground state among collinear orders", "method": {"name": "r²SCAN", "program": "dft", "known_error": "On metals of V to Ni other than oxides and halides in our tests, it told rightly whether a magnet has a net moment or is an antiferromagnet in 82 of 96, made strong magnets' net moments 14% too large on average, and gave moments to 13 of 22 that have no magnetic order. Its competing phases and elements may have used any of our builds. Put on one zero, their energies agreed within 0.13 meV per atom in nine of ten, but about one magnetic run in fifty ended in another state."}, "notes": ["The moments are spins alone, and a site's is that within a sphere whose radius is about 0.4 of its atom's shortest bond.", "A label such as Mn1 counts that element's sites, in the structure's order.", "The values with spin–orbit coupling rest on a further run, with no atom moved and the spins started along c. All the others leave it out.", "The polarisation is averaged over about 0.1 eV, and is negative since it favours the spin of the negative moments.", "Moments that are too large can reverse the polarisation's sign, as they do in iron.", "In our tests r²SCAN made most magnetic metals' net moments too large, a few by over half. A weak moment can be several times too large, and even a large one may not be real."], "caution": "Some of these results are doubtful; see the notes after them.", "structure": {"cell": {"a": 3.032, "c": 11.865}, "sites": [["Mn", "2g", 0, 0, 0.3531], ["Mn", "2h", "1/3", "2/3", 0.1816], ["Au", "1a", 0, 0, 0], ["C", "2i", "2/3", "1/3", 0.2579], ["As", "1d", "1/3", "2/3", 0.5]], "relaxed_in": "r²SCAN", "starting_structure": "a calculated one from the Open Quantum Materials Database"}, "values": {"magnetic_order": "ferrimagnetic", "kind_of_order_is_decided_in_this_method": false, "net_moment_μB_per_formula_unit": 0.02, "magnetisation_T": 0.002, "site_moments_μB": {"Mn1": -2.38, "Mn2": 2.34, "Au": 0.05, "C": -0.08, "As": 0.07}, "spin_polarisation_at_fermi_level_percent": -81, "with_spin_orbit": {"sizes_of_spin_moments_μB": {"Mn": 2.36}}, "without_it_on_the_same_k_points": {"sizes_of_spin_moments_μB": {"Mn": 2.36}}, "list_of_orders": [{"order": "spins opposed in none of the Mn1–Mn2 pairs at 2.70 Å, none of the Mn1–Mn1 pairs at 3.68 Å and all of the Mn2–Mn2 pairs at 4.37 Å", "energy_meV_per_magnetic_atom": -2.9}, {"order": "parallel spins", "energy_meV_per_magnetic_atom": 0}, {"order": "spins opposed in all of the Mn1–Mn2 pairs at 2.70 Å, all of the Mn1–Mn1 pairs at 3.68 Å and none of the Mn2–Mn2 pairs at 4.37 Å", "energy_meV_per_magnetic_atom": 7.1}, {"order": "the ground state's order (spins opposed in all of the Mn1–Mn2 pairs at 2.70 Å, none of the Mn1–Mn1 pairs at 3.68 Å and none of the Mn2–Mn2 pairs at 4.37 Å)", "energy_meV_per_magnetic_atom": 15.8}]}, "ground_state": {"method": "r²SCAN", "program": "dft", "energy_above_hull_meV_per_atom": 201}, "notes_on_the_results": {"notes": ["Another order lies about as low in the rougher runs, and the net moment is small, so the kind of order isn't decided.", "By their coarse meshes of k-points, the list's energies can be several meV off.", "Its opposed Mn moments are equal, as in an antiferromagnet, and it counts as ferrimagnetic only because no symmetry relates their sites. Spins are opposed in all of the Mn1–Mn2 pairs at 2.68 Å and in none of the Mn1–Mn1 pairs at 3.03 Å.", "This is the lowest state found from 25 collinear starts. The list's distances and energies, per Mn, are from rougher runs with fewer k-points, on the structure relaxed from parallel spins. With the two compared states relaxed and with the full k-points, this state lies 15.6 meV per Mn below parallel spins. The order that is lowest in the list ends 13.4 meV per Mn above this one. The list leaves out further states, from +9.9 up.", "This order ends lower than in the list, after a relaxation that strains the crystal by up to 2.9% and shifts atoms by up to 0.05 Å."]}}